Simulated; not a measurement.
{"defect": "a vacancy of O", "place": "3.1 Å into the amorphous Al₂O₃ from interface 1, the Ga face, (0001), of Al₀.₂₅Ga₀.₇₅N under Al₂O₃", "stack": "Al₂O₃ on Al₀.₂₅Ga₀.₇₅N(0001)", "series": ["the vacancy at site 212 in a stack of Al₂O₃ on GaN(0001), and in stacks of the same bonding, by the channel's share of Al"], "model": "The clean cell has 285 atoms and is 11.5 × 11.5 Å in the plane. It repeats 13 Å of Al₀.₂₅Ga₀.₇₅N and 11 Å of amorphous Al₂O₃, with no vacuum. The cell is a periodic stack of 13 Å of Al₀.₂₅Ga₀.₇₅N(0001), at GaN's r²SCAN lattice in the plane, and 11 Å of amorphous Al₂O₃, of about 3.2 g/cm³. The alloy's Al atoms lie at random, while its band edges are those of an ordered crystal. The channel's two faces have 12 N–Al, 10 Ga–O, 4 Al–O, 3 N–H and 1 Ga–H bonds. The film has just enough oxygen to close every shell. The learned potentials NEP89 and PET-MAD melted the film and cooled it over about 110 ps, with restraints that kept the faces' chosen bonds, the layers and a small dipole, and hindered its crystallising. It was chosen from several such quenches for a clean gap and a weak field in the channel, in r²SCAN, as Al₂O₃ on GaN(0001), whose elements were then changed. r²SCAN made and undid 24 defects in it, to let it settle, and relaxed its atoms and its period. A real interface has many local structures, and this is only one model. The disorder of so small a cell leaves a built-in field of about 0.6 V/nm in the film, in HSE06, which shifts its levels with depth. The Al₂O₃ has partly ordered, following the crystal, with its O in five planes, so it is no true glass, though its band edges are taken as the glass's.", "method": "Plane-wave PAW DFT in our DFT code, with waves that fade out about a cutoff of 510 eV and end at 561, the one k-point (¼, ¼, ¼) and 0.01 eV of Gaussian smearing. The meta-GGA r²SCAN and the screened hybrid HSE06 each relaxed all the atoms, at a fixed lattice. The learned potential PET-MAD, which knows no charge, relaxed 54 starts near this site and proposed 15 forms. Rough neutral single points, and then the relaxed states' orbitals, suggested which charges could be stable with the Fermi level between about -0.5 and 5.0 eV on HSE06's scale below. No charge past ±4 was tried, nor past ±2 in a cell that differs from the clean one only by an O atom or an added H. r²SCAN relaxed the likeliest forms, and some that were built by rule, with the charge +2, +1 or 0. In each charge that it held, it also relaxed any new form among the lowest two that another learned potential found from those forms and 32 or more distortions. That search had two rounds, whose starts and forms are counted together, repeats included. The second had more and other distortions, and handed up to twice as many forms to r²SCAN. HSE06 relaxed the lowest of them and further starts, with the charge +2, +1 or 0. Each charge's lowest state was then solved again, in every functional, with a free spin and a search for lower electronic states. A charge counts only if it stays at the defect. Its periodic images are removed by this study's own solution of Komsa and Pasquarello's model, with a Gaussian charge and a fitted dipole between layers of calculated permittivity, lined up at the far atoms. As a check, HSE06 relaxed each state again in a cell of twice the area, without that search. A layer's band edges are calculated apart, in the same functional on a k-mesh, and lined up by the potential at its inner atoms. They are the bulk material's, and lack a thin layer's confinement, though a monolayer's are those of the lone sheet. A crystal's have r²SCAN's shift from spin–orbit coupling, which nothing else has, and a glass's lie in the tails of its bands. No energy has vibrations or temperature.", "known_errors": "Against 10 measured levels of dangling bonds at Si and SiC under SiO₂, HSE06 was 0.58 eV off on average (28% of the gap). That failed our check, as it did no better between like cases than predicting no change. On Si its +1/0 levels were on average 0.31 eV too low (28%), and its 0/−1 levels 0.13 eV too high (12%). On SiC those of a C adatom over a second-layer C, which may not be the measured centre, were 2.01 eV too high (62%). On the hollow site, which was tried afterwards, its +1/0 level was 0.43 eV too low (13%), and its 0/−1 level 0.92 eV too high (28%). Against 46 measured levels of main-group defects in bulk crystals, placed in the middle of such stacks' channels, HSE06 gave a value for 43, and was 0.13 eV off on average (7% of the gap). That missed our marks, but beat predicting no change between like cases. Against 24 measured levels of transition metals placed likewise, HSE06 was 0.18 eV off on average (13% of the gap). That passed our check. Against 9 measured levels in insulators, which are less surely assigned, HSE06 gave a value for 7, and was 0.54 eV off on average (8% of the insulator's calculated gap), mostly too low. That missed our marks, but beat predicting no change between like cases. Against 36 measured valence offsets at insulators, HSE06 was 0.73 eV off on average (36% of their size), mostly too low. That missed our marks, but beat predicting no change between like cases. HSE06's isotropic hyperfine couplings were a median of 22% from 9 measured ones. That missed our marks, but beat predicting no change between like cases. This stack's HSE06 barrier for holes from Al₀.₂₅Ga₀.₇₅N into amorphous Al₂O₃, at its (0001) face, is 0.77 eV (77%) under the median of 2 laboratories' measurements. This stack's HSE06 barrier for electrons from Al₀.₂₅Ga₀.₇₅N into amorphous Al₂O₃, at its (0001) face, is 0.64 eV (30%) under one laboratory's measurement. A 4×4 k-mesh moved r²SCAN's formation energies of seven defects by up to 0.03 eV (about 1%) in a stack on Si that is 12 Å wide, and a Si vacancy's by 0.18 eV (about 5%) in one of 11 Å. The search for forms had one round unless the method says two, and it can miss a lower one, above all in a glass. After one round, a harder search put some charge over 0.1 eV lower in r²SCAN in 18 of 70 random defects, by 0.55 eV on average (19% of those formation energies) and up to 1.3. After two, a third round did so in 8 of 50 others, by 0.47 eV on average (23% of those formation energies) and up to 1.0. A state with fewer than two unpaired electrons had our DFT code's light search for lower electronic states, and its standard one lowered none of 180 such states. In 139 defects, VASP's r²SCAN levels on the same structures differed by 0.02 eV on average (0.8% of the first layer's HSE06 gap).", "notes": ["A cell of twice the area moves HSE06's energy of charge +2 by +0.19 eV, so the values aren't converged to better than that.", "No vacancy was annealed. An ionic glass can close up around an ionised one, so charge +2 may reach lower forms, which would raise its levels. In two bulk cells of amorphous IGZO, anneals gained 0.5 to 0.9 eV, though much of that may have been the glass's own ageing.", "The defect may have further levels in its own layer's wider gap, since a charge whose orbital lies in the bands of Al₀.₂₅Ga₀.₇₅N can't be kept on it here."], "conventions": "Edges, levels and orbitals count from each functional's own valence edge of Al₀.₂₅Ga₀.₇₅N, where that layer comes nearest to the defect. A formation energy has the Fermi level there, and exchanges atoms with O₂ molecules. Atoms keep their numbers in the clean stack. The near atoms' places count from the defect's centre, with z across the layers. Each is at its periodic image nearest that, so a bond may cross the cell's edge. An IAO charge is an atom's charge in our DFT code's intrinsic atomic orbitals. A distortion includes any shift of whole layers against each other, which so small a cell can exaggerate.", "the_site_in_the_clean_stack_in_HSE06": {"atoms": [{"atom": "O212", "bonds_angstrom": ["Al 1.801", "Al 1.964", "Al 1.992"], "bond_angles_degrees": [105.8, 106.2, 147.9], "iao_charge": -0.87}], "distances_between_its_neighbours_angstrom": [3.01, 3.04, 3.8]}, "band_edges_eV": {"HSE06": {"Al₀.₂₅Ga₀.₇₅N": {"valence": 0.0, "conduction": 3.71}, "amorphous Al₂O₃": {"valence": -0.47, "conduction": 4.97}}, "HISS": {"Al₀.₂₅Ga₀.₇₅N": {"valence": 0.0, "conduction": 4.6}, "amorphous Al₂O₃": {"valence": -0.68, "conduction": 5.83}}, "TASK": {"Al₀.₂₅Ga₀.₇₅N": {"valence": 0.0, "conduction": 3.67}, "amorphous Al₂O₃": {"valence": -0.32, "conduction": 5.8}}, "r²SCAN": {"Al₀.₂₅Ga₀.₇₅N": {"valence": 0.0, "conduction": 2.89}, "amorphous Al₂O₃": {"valence": -0.2, "conduction": 4.17}}, "G₀W₀ from HSE06, in the bulk crystal, on HSE06's scale, with no like correction to the defect's levels": {"known_error": "G₀W₀'s edges aren't shown to be better than the hybrids'. It has no vertex terms or vibrations, its gap of Si is 1.41 eV, or 26% over the 1.12 measured at room temperature, and a start from r²SCAN made seven crystals' gaps 6 to 15% narrower.", "Al₀.₂₅Ga₀.₇₅N": {"valence": -0.83, "conduction": 3.65}}}, "lowest held charges as the Fermi level rises through the gap of Al₀.₂₅Ga₀.₇₅N": {"HSE06": ["+2", "0"], "HISS": ["+2", "0"], "TASK": ["+2", "0"], "r²SCAN": ["+2", "0"]}, "charge_transition_levels": [{"charges": "+2/+1", "eV": {"HSE06": 3.39, "HISS": 3.84, "TASK": 3.34, "r²SCAN": 2.8}, "against Al₀.₂₅Ga₀.₇₅N": {"in the gap": ["HSE06", "HISS", "TASK", "r²SCAN"]}, "in_HSE06": {"both_charges_can_be_the_lowest": false, "mass_weighted_distortion_angstrom_root_u": 13.3, "note": "The two charges differ in their bonds, so the distortion and any relaxation energy include that rebonding, which may have a barrier.", "from the edges of Al₀.₂₅Ga₀.₇₅N, eV": {"over_valence": 3.39, "under_conduction": 0.33}, "from the edges of amorphous Al₂O₃, eV": {"over_valence": 3.86, "under_conduction": 1.58}, "at the fixed atoms of charge +1": {"vertical_level_eV": 0.69, "relaxation_energy_eV": 2.7}, "eV in a cell of twice the area": 3.21}}, {"charges": "+2/0", "eV": {"HSE06": 3.01, "HISS": 3.54, "TASK": 2.86, "r²SCAN": 2.47}, "against Al₀.₂₅Ga₀.₇₅N": {"in the gap": ["HSE06", "HISS", "TASK", "r²SCAN"]}, "in_HSE06": {"both_charges_can_be_the_lowest": true, "mass_weighted_distortion_angstrom_root_u": 14.5, "note": "The two charges differ in their bonds, so the distortion and any relaxation energy include that rebonding, which may have a barrier.", "from the edges of Al₀.₂₅Ga₀.₇₅N, eV": {"over_valence": 3.01, "under_conduction": 0.7}, "from the edges of amorphous Al₂O₃, eV": {"over_valence": 3.48, "under_conduction": 1.96}, "eV in a cell of twice the area": 2.92}}, {"charges": "+1/0", "eV": {"HSE06": 2.64, "HISS": 3.24, "TASK": 2.38, "r²SCAN": 2.13}, "against Al₀.₂₅Ga₀.₇₅N": {"in the gap": ["HSE06", "HISS", "TASK", "r²SCAN"]}, "in_HSE06": {"both_charges_can_be_the_lowest": false, "mass_weighted_distortion_angstrom_root_u": 2.8, "from the edges of Al₀.₂₅Ga₀.₇₅N, eV": {"over_valence": 2.64, "under_conduction": 1.08}, "from the edges of amorphous Al₂O₃, eV": {"over_valence": 3.11, "under_conduction": 2.33}, "at the fixed atoms of charge +1": {"vertical_level_eV": 3.85, "relaxation_energy_eV": 1.21}, "at the fixed atoms of charge 0": {"vertical_level_eV": 1.19, "relaxation_energy_eV": 1.45}, "eV in a cell of twice the area": 2.62}}], "U = E(q+1) + E(q−1) − 2E(q), in eV, by q": {"+1": {"HSE06": -0.75, "HISS": -0.6, "TASK": -0.95, "r²SCAN": -0.67}}, "charge_states": [{"charge": "+2", "formation_energy_eV": {"HSE06": 0.4, "HISS": -0.17, "r²SCAN": 1.8}, "in_HSE06": {"net_spin_moment_mu_B": 0, "atoms": [{"atom": "Al213", "bonds_angstrom": {"O152": 1.739, "O238": 1.802, "O155": 1.805, "O156": 1.83}, "bond_angles_degrees": [85.3, 90.1, 95.5, 111.0, 114.3, 148.4], "iao_charge": 1.37, "iao_charge_in_the_clean_stack": 1.33}, {"atom": "Al231", "bonds_angstrom": {"O201": 1.791, "O274": 1.793, "O284": 1.798, "O171": 1.835}, "bond_angles_degrees": [88.2, 93.1, 99.7, 107.2, 124.4, 127.1], "iao_charge": 1.36, "iao_charge_in_the_clean_stack": 1.33}, {"atom": "Al230", "bonds_angstrom": {"O225": 1.736, "O197": 1.815, "O151": 1.844, "O158": 1.857}, "bond_angles_degrees": [95.5, 105.4, 108.4, 114.5, 115.0, 117.3], "iao_charge": 1.31, "iao_charge_in_the_clean_stack": 1.3}, {"atom": "O151", "bonds_angstrom": {"Al230": 1.844, "Al186": 1.904, "Ga136": 2.203}, "bond_angles_degrees": [106.2, 119.4, 134.4], "iao_charge": -0.84, "iao_charge_in_the_clean_stack": -0.84}, {"atom": "Al275", "bonds_angstrom": {"O267": 1.842, "O176": 1.852, "O154": 1.892, "O165": 1.911, "O197": 1.973}, "iao_charge": 1.31, "iao_charge_in_the_clean_stack": 1.29}, {"atom": "O156", "bonds_angstrom": {"Al214": 1.797, "Al141": 1.808, "Al213": 1.83}, "bond_angles_degrees": [111.7, 114.9, 132.5], "iao_charge": -0.88, "iao_charge_in_the_clean_stack": -0.87}, {"atom": "Al279", "bonds_angstrom": {"O180": 1.723, "O155": 1.782, "O160": 1.784, "O238": 1.88}, "bond_angles_degrees": [88.4, 92.9, 94.5, 105.5, 132.5, 152.9], "iao_charge": 1.39, "iao_charge_in_the_clean_stack": 1.33}, {"atom": "Al186", "bonds_angstrom": {"O176": 1.745, "O227": 1.771, "O272": 1.792, "O151": 1.904}, "bond_angles_degrees": [96.9, 99.6, 107.9, 114.4, 115.9, 122.7], "iao_charge": 1.37, "iao_charge_in_the_clean_stack": 1.38}], "distances_across_the_defect_angstrom": {"Al231–Al230": 3.95, "Al213–Al230": 4.06, "Al213–Al231": 4.14}, "new_bonds_angstrom": {"O151–Al186": 1.9, "O156–Al213": 1.83}, "broken_bonds_angstrom": {"O151–Al275": 2.74, "O156–Al279": 2.78, "Al186–O225": 3.47}, "largest_move_of_a_host_atom_angstrom": {"within 5 Å": 1.73, "beyond": 0.63}, "included_correction_for_periodic_images_eV": 0.39, "near_atoms_angstrom": {"O225": [-0.98, 0.04, 0.48], "Al230": [-1.5, -1.04, -0.77], "Al231": [1.47, 0.09, 1.57], "O171": [2.17, -0.18, -0.1], "O158": [-0.09, -1.31, -1.94], "Al228": [1.55, -1.47, -1.14], "Al252": [-2.05, 1.18, 1.45], "O201": [0.73, 1.62, 2.13], "Al213": [0.28, 2.52, -1.56], "O274": [1.33, -1.52, 2.35], "O155": [1.63, 1.5, -2.17], "O152": [-1.26, 1.94, -2.14], "O197": [-2.06, -2.54, 0.09], "O278": [1.66, -2.86, -0.09], "O238": [1.29, 3.04, -0.16], "O181": [-2.1, 2.65, 0.27], "O151": [-3.12, -0.69, -1.58], "O263": [-1.48, 0.7, 3.17], "O284": [3.11, 0.56, 2.13], "Al279": [2.76, 2.44, -1.17], "O227": [-3.76, 0.51, 1.23], "O180": [3.71, 2.03, 0.21], "Al186": [-4.37, -0.4, -0.17], "O156": [0.84, 4.07, -2.35], "Al275": [-3.67, -3.26, -0.81], "Ga136": [-3.26, -0.69, -3.78], "O176": [-4.7, -2.08, 0.16], "O154": [-2.49, -4.25, -1.91], "O160": [4.2, 2.71, -2.19], "O272": [5.55, 0.44, -0.41], "Al214": [0.75, 5.47, -1.23], "Al141": [1.11, 3.96, -4.14], "O165": [-5.06, -3.24, -2.12], "O267": [-4.48, -4.67, 0.05]}}, "change of HSE06's formation energy in a cell of twice the area, eV": 0.19, "higher_forms_without_the_electronic_search": {"r²SCAN": [{"eV_higher": 0.42, "net_spin_moment_mu_B": 0, "new_bonds_angstrom": {"O156–Al213": 1.8}, "broken_bonds_angstrom": {"O156–Al279": 2.87}}, {"eV_higher": 0.45, "net_spin_moment_mu_B": 0, "new_bonds_angstrom": {"O156–Al213": 1.79, "O171–Al279": 1.89, "Al173–O243": 2.04, "O221–Al231": 1.85}, "broken_bonds_angstrom": {"O156–Al279": 3.26, "O171–Al231": 3.22, "Al173–O263": 2.58, "Al188–O221": 2.66, "O221–Al248": 2.61}}]}}, {"charge": "+1", "formation_energy_eV": {"HSE06": 3.79, "HISS": 3.67, "r²SCAN": 4.6}, "in_HSE06": {"net_spin_moment_mu_B": 1, "atoms": [{"atom": "Al213", "bonds_angstrom": {"O152": 1.77, "O155": 1.817, "O238": 1.827}, "bond_angles_degrees": [91.6, 108.9, 124.3], "iao_charge": 1.07, "iao_charge_in_the_clean_stack": 1.33}, {"atom": "Al231", "bonds_angstrom": {"O284": 1.769, "O201": 1.781, "O274": 1.785, "O171": 1.82}, "bond_angles_degrees": [89.6, 93.7, 105.9, 107.1, 122.9, 127.3], "iao_charge": 1.3, "iao_charge_in_the_clean_stack": 1.33}, {"atom": "Al230", "bonds_angstrom": {"O197": 1.775, "O151": 1.776, "O225": 1.788, "O158": 1.893}, "bond_angles_degrees": [96.0, 96.5, 99.3, 106.0, 112.1, 138.7], "iao_charge": 1.28, "iao_charge_in_the_clean_stack": 1.3}], "distances_across_the_defect_angstrom": {"Al213–Al231": 3.33, "Al213–Al230": 3.37, "Al231–Al230": 4.33}, "largest_move_of_a_host_atom_angstrom": {"within 5 Å": 0.29, "beyond": 0.12}, "hirshfeld_spins": {"Al213": 0.38, "Al231": 0.09, "Al230": 0.08}, "hyperfine_couplings_MHz": [{"atom": "Al213", "isotope": "Al-27", "isotropic": 734.5, "principal_values": [704.2, 704.3, 795.0]}, {"atom": "O171", "isotope": "O-17", "isotropic": -62.6, "principal_values": [-77.1, -55.5, -55.1]}, {"atom": "O158", "isotope": "O-17", "isotropic": -58.9, "principal_values": [-71.1, -53.0, -52.7]}, {"atom": "Al231", "isotope": "Al-27", "isotropic": 14.4, "principal_values": [11.5, 11.8, 19.9]}], "localised_orbitals": [{"eV": 1.36, "spin": "up", "filling": 1.0, "share_on_the_near_atoms": 0.92, "largest_shares": {"Al213": 0.39, "O171": 0.07, "Al231": 0.07, "O158": 0.06}}, {"eV": 3.56, "spin": "down", "filling": 0.0, "share_on_the_near_atoms": 0.78, "largest_shares": {"Al213": 0.24, "Al230": 0.08, "Al231": 0.08, "O158": 0.06}}], "included_correction_for_periodic_images_eV": 0.12, "near_atoms_angstrom": {"Al213": [0.21, 1.61, -1.05], "Al231": [1.6, 0.1, 1.58], "Al230": [-1.68, -1.17, -0.94], "O171": [2.27, -0.24, -0.08], "O158": [-0.1, -1.29, -1.96], "Al228": [1.54, -1.47, -1.14], "O225": [-2.57, 0.05, 0.04], "O201": [0.77, 1.58, 2.13], "O152": [-1.23, 1.81, -2.05], "O155": [1.65, 1.36, -2.13], "O274": [1.34, -1.49, 2.34], "O238": [1.05, 2.97, -0.17], "Al252": [-2.5, 1.23, 1.53], "O197": [-1.92, -2.59, 0.1], "O278": [1.61, -2.87, -0.1], "O263": [-1.53, 0.61, 2.95], "O181": [-2.25, 2.64, 0.37], "O284": [3.19, 0.67, 2.1], "O151": [-3.02, -1.51, -2.06]}}, "change of HSE06's formation energy in a cell of twice the area, eV": 0.02, "higher_forms_without_the_electronic_search": {"HSE06": [{"eV_higher": 0.04, "net_spin_moment_mu_B": 1, "new_bonds_angstrom": {"Al178–O217": 2.2, "O181–Al213": 1.94}, "broken_bonds_angstrom": {"O181–Al209": 2.96, "Al182–O239": 2.44}}], "r²SCAN": [{"eV_higher": 0.15, "net_spin_moment_mu_B": 1, "new_bonds_angstrom": {"O156–Al213": 1.8, "O171–Al279": 1.88}, "broken_bonds_angstrom": {"O156–Al279": 3.26, "O171–Al231": 2.68}}, {"eV_higher": 1.1, "net_spin_moment_mu_B": 1, "new_bonds_angstrom": {"O171–Al213": 2.03, "Al173–O243": 2.0, "O221–Al231": 2.12, "Al231–O263": 1.84}, "broken_bonds_angstrom": {"O171–Al231": 2.85, "Al173–O263": 3.15, "Al188–O221": 2.52, "Al196–O234": 2.65, "Al231–O284": 3.01}}]}}, {"charge": "0", "formation_energy_eV": {"HSE06": 6.42, "HISS": 6.91, "r²SCAN": 6.73}, "in_HSE06": {"net_spin_moment_mu_B": 0, "atoms": [{"atom": "Al213", "bonds_angstrom": {"O152": 1.823, "O155": 1.869, "O238": 1.899}, "bond_angles_degrees": [87.3, 103.0, 116.0], "iao_charge": 0.88, "iao_charge_in_the_clean_stack": 1.33}, {"atom": "Al231", "bonds_angstrom": {"O201": 1.829, "O284": 1.832, "O274": 1.834, "O171": 1.87}, "bond_angles_degrees": [84.7, 87.6, 99.4, 105.4, 118.4, 136.2], "iao_charge": 1.16, "iao_charge_in_the_clean_stack": 1.33}, {"atom": "Al230", "bonds_angstrom": {"O197": 1.808, "O225": 1.808, "O151": 1.826, "O158": 1.939}, "bond_angles_degrees": [91.4, 92.4, 97.3, 99.5, 110.2, 149.6], "iao_charge": 1.18, "iao_charge_in_the_clean_stack": 1.3}], "distances_across_the_defect_angstrom": {"Al213–Al231": 2.96, "Al213–Al230": 3.06, "Al231–Al230": 3.99}, "largest_move_of_a_host_atom_angstrom": {"within 5 Å": 0.12, "beyond": 0.06}, "localised_orbitals": [{"eV": 1.74, "spin": "both", "filling": 1.0, "share_on_the_near_atoms": 0.92, "largest_shares": {"Al213": 0.31, "Al231": 0.13, "Al230": 0.1, "O171": 0.07}}], "included_correction_for_periodic_images_eV": 0.0, "near_atoms_angstrom": {"Al213": [0.21, 1.41, -0.94], "Al231": [1.47, 0.1, 1.4], "Al230": [-1.59, -1.07, -0.88], "Al228": [1.53, -1.47, -1.17], "O171": [2.41, -0.31, -0.16], "O158": [-0.07, -1.37, -2.05], "O225": [-2.63, 0.08, 0.06], "O201": [0.75, 1.6, 2.16], "O152": [-1.22, 1.76, -2.02], "O155": [1.64, 1.33, -2.14], "O274": [1.31, -1.49, 2.31], "O238": [1.06, 2.92, -0.16], "O197": [-1.93, -2.55, 0.1], "Al252": [-2.53, 1.23, 1.55], "O278": [1.6, -2.88, -0.13], "O263": [-1.57, 0.64, 2.99], "O181": [-2.27, 2.65, 0.39], "O284": [3.09, 0.65, 2.04], "O151": [-2.95, -1.47, -2.04]}}, "change of HSE06's formation energy in a cell of twice the area, eV": 0.0, "higher_forms_without_the_electronic_search": {"r²SCAN": [{"eV_higher": 0.27, "net_spin_moment_mu_B": 0, "new_bonds_angstrom": {"O181–Al213": 1.94, "Al214–O238": 2.25}, "broken_bonds_angstrom": {"O155–Al213": 2.36, "O181–Al209": 2.77}}, {"eV_higher": 0.39, "net_spin_moment_mu_B": 0, "new_bonds_angstrom": {"O156–Al213": 1.81, "O171–Al279": 1.84}, "broken_bonds_angstrom": {"O156–Al279": 3.28, "O171–Al231": 2.88}}, {"eV_higher": 0.68, "net_spin_moment_mu_B": 0, "new_bonds_angstrom": {"Al173–O243": 2.13, "Al231–O263": 1.89}, "broken_bonds_angstrom": {"O171–Al231": 2.84, "Al173–O263": 3.04, "Al231–O284": 3.32}}]}}], "to_add_to_HSE06's_formation_energies_eV": {"with O from amorphous Al₂O₃ that is in equilibrium with the element Al": -5.0}, "agreement_of_the_functionals": {"formation_energies_of_one_sign": "2 of 3"}, "run_times": ["r²SCAN relaxation in our DFT code, 21 runs (284 to 285 atoms): 55 to 957 s each on 16 vCPUs (AMD EPYC, AMD EPYC 9755, Intel Xeon, Intel Xeon Platinum 8488C).", "search of the defect's forms with the learned potential PET-MAD, 2 runs (284 atoms): 359 to 386 s each on 16 vCPUs (AMD EPYC, Intel Xeon).", "r²SCAN single point with a search for lower states in our DFT code, 4 runs (284 to 285 atoms): 111 to 939 s each on 16 vCPUs (AMD EPYC, Intel Xeon).", "r²SCAN rough single points on the proposed forms in our DFT code, 4 runs (284 atoms): 102 to 426 s each on 16 vCPUs (AMD EPYC, Intel Xeon).", "relaxations with a learned potential, and not DFT, 6 runs (284 atoms): 9 to 16 s each on one shared H100.", "HSE06 relaxation in our DFT code, 3 runs (284 to 285 atoms): 322 to 452 s each on 16 vCPUs (AMD EPYC, Intel Xeon).", "HSE06 single point with a search for lower states in our DFT code (285 atoms): 36 s on one H200.", "HSE06 relaxation in our DFT code, 2 runs (284 atoms): 298 to 324 s each on 32 vCPUs (AMD EPYC).", "HSE06 single point with a search for lower states in our DFT code, 6 runs (284 atoms): 627 to 2,157 s each on 32 vCPUs (AMD EPYC, AMD EPYC 9755, Intel Xeon).", "HISS single point with a search for lower states in our DFT code, 3 runs (284 atoms): 657 to 976 s each on 32 vCPUs (AMD EPYC, AMD EPYC 9755, Intel Xeon).", "HISS single point with a search for lower states in our DFT code (285 atoms): 59 s on one H200.", "TASK single point with a search for lower states in our DFT code, 4 runs (284 to 285 atoms): 141 to 539 s each on 16 vCPUs (AMD EPYC, Intel Xeon, Intel Xeon 6975P-C).", "HSE06 relaxation in our DFT code (570 atoms): 31 s on one H200.", "HSE06 relaxation in our DFT code, 3 runs (569 atoms): 36 to 61 s each on one H100."]}